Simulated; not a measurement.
{"formula": "YMgRhAu", "space_group": "F-43m", "property": "orbital make-up of the electronic states", "method": {"name": "r²SCAN, with Löwdin's projections of the states", "program": "our DFT code", "known_error": "In our tests on 61 crystals, our DFT code and VASP agreed within 0.05 eV on a centre and 1 point on a share nine times in ten, but another choice of orbitals often changes a share by 10 to 60% of itself, and typically moves a centre by 0.1 eV, or by 0.3 for an early metal's d and 0.7 for a metal's p."}, "notes": ["Our DFT code projects the states on free atoms' orbitals, made orthogonal by Löwdin's method, and our own script averages over energy, so counts and shares are approximate.", "A shell's centre is the mean energy of the middle 80% of its filled states, over all its element's atoms, and its marks are the means around their 10% and 90% points. Its count includes its share of the bonds, so a formally empty shell has one too.", "Energies are from the Fermi level, and states are counted down to −12 eV, or −17 for Y 4d. A shell may have gaps between its marks, so its centre is a mean and needn't be a level. Weight in a distant band can pull a mark far out, and the centre too.", "Densities of states are of both spins, and are converged to about 5%, except beside narrow peaks and in dips. Those at the Fermi level are averaged over about 0.1 eV, so beside a steep edge they take in its tail.", "The rest of the states lies in shells that aren't named, such as most elements' outer s, or in no orbital, as between the atoms. Most metals' empty p shells aren't projected on, so their neighbours' counts and shares take in part of that weight.", "The d shell of Y is wide enough to take in part of the neighbours' states, so its weight in the filled states and at the Fermi level can be too high.", "These states are calculated without spin–orbit coupling, which would split Au 5d."], "values": {"filled_shells": {"Y 4d": {"electrons_per_atom": 2.3, "centre_eV": -2.81, "lower_mark_eV": -5.5, "upper_mark_eV": -0.4}, "Rh 4d": {"electrons_per_atom": 8.7, "centre_eV": -1.97, "lower_mark_eV": -3.2, "upper_mark_eV": -1.1}, "Au 5d": {"electrons_per_atom": 9.6, "centre_eV": -5.23, "lower_mark_eV": -5.7, "upper_mark_eV": -4.4}}, "states_at_the_fermi_level_per_eV_per_atom": 0.58, "mean_states_per_eV_per_atom_in_ranges_from_the_fermi_level": {"−1.5 to 0 eV": 0.49, "−0.3 to 0 eV": 0.52, "0 to 0.3 eV": 0.58, "0 to 1.5 eV": 0.52}, "shares_at_the_fermi_level_percent": {"Y 4d": 37, "Rh 4d": 25, "Au 5d": 3, "the rest": 35}, "states_at_the_fermi_level_per_eV_per_atom_of_its_element": {"Y 4d": 0.86, "Rh 4d": 0.57, "Au 5d": 0.077}}, "structure": {"cell": {"a": 6.728}, "sites": [["Y", "4a", 0, 0, 0], ["Mg", "4b", 0.5, 0.5, 0.5], ["Rh", "4c", 0.25, 0.25, 0.25], ["Au", "4d", 0.75, 0.75, 0.75]], "relaxed_in": "r²SCAN", "starting_structure": "a calculated one from the Alexandria database"}, "ground_state": {"method": "r²SCAN", "program": "our DFT code", "energy_above_hull_meV_per_atom": 78, "magnetic_order": "none"}, "notes_on_the_results": {"notes": ["Within 1.5 eV of the Fermi level the density of states, per eV and atom and averaged over about 0.1 eV, is highest (0.76) at the lower end of that range. Within 1.5 eV of the Fermi level it is lowest (0.31) at −0.65 eV."]}, "run_times": {"this_property": ["Our DFT code, r²SCAN single point with density of states (4 atoms, 9×9×9 k-mesh, 17×17×17 k-mesh for the density of states): 18 s on 4 vCPUs (Intel Xeon)."]}}